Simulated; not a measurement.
{"formula": "Zr2CoPdCu", "space_group": "P2_1/m", "property": "plasma frequency and Fermi velocity", "method": {"name": "r²SCAN", "program": "The DFT code and BoltzTraP2 26.3.1", "known_error": "In our tests on 28 metals, its plasma frequencies missed the measured ones by 13% in the median and were mostly too high, most of all in the magnets Fe and FeSn, at 1.7 and 2.6 times the measured."}, "notes": ["BoltzTraP2 interpolated the bands from 3523 irreducible k-points. The sums over the Fermi surface are at 300 K, without spin–orbit coupling. The plasma frequency is Drude's, unscreened. All electrons are taken to have one mean free path λ, which isn't calculated. Correlations that make electrons heavier are left out.", "These are the figures of the magnetic order that is given, and can change much with that order.", "The remaining notes are on the crystal's structure and ground state.", "r²SCAN puts the magnetic metals Cr, Fe and Co too low in energy beside many of their compounds, so one that has been made can seem unstable, most of all where that element is among its competing phases.", "r²SCAN can give a metal moments that are too large, or that the real one lacks, and can choose the wrong order."], "values": {"plasma_frequency_eV": 2.89, "rms_fermi_velocity_1e5_m_per_s": 2.75, "resistivity_times_mean_free_path_1e-16_ohm_m2": 17.5, "lowest_plasma_frequency_eV": 2.08, "highest_plasma_frequency_eV": 3.82, "resistivity_times_mean_free_path_along_best_axis_1e-16_ohm_m2": 10.7, "resistivity_times_mean_free_path_along_worst_axis_1e-16_ohm_m2": 30.5}, "structure": {"cell": {"a": 6.491, "b": 3.87, "c": 7.067, "beta": 110.67}, "sites": [["Zr", "2e", 0.022, 0.25, 0.2031], ["Zr", "2e", 0.6357, 0.25, 0.3727], ["Co", "2e", 0.0781, 0.25, 0.5949], ["Pd", "2e", 0.6785, 0.25, 0.8], ["Cu", "2e", 0.3485, 0.25, 0.9451]], "relaxed_in": "r²SCAN", "starting_structure": "a calculated one from the Alexandria database"}, "ground_state": {"method": "r²SCAN", "program": "dft", "energy_above_hull_meV_per_atom": 105, "magnetic_order": "antiferromagnetic"}, "notes_on_the_results": {"notes": ["The plasma frequency is 3.82 eV along b, 2.49 at 16° from a and 2.08 at 16° from the normal to the ab plane, with a root mean square of 2.89. On their own k-mesh, these sums have 0.70 states per eV and atom at the Fermi level.", "The resistivity times λ is 10.7 × 10⁻¹⁶ Ω m² along b, 22.4 at 17° from a and 30.5 at 17° from the normal to the ab plane, with a harmonic mean of 17.5."]}, "run_times": {"this_property": ["r²SCAN single point with band energies, 30 runs (20 atoms, 280 k-points, spin-polarised): from 78 s to 4.5 min (both of those: bands at 271 k-points) on 16 vCPUs, summing to 1.7 h.", "BoltzTraP2, band interpolation and Boltzmann transport, 4 runs (20 atoms): from 4 s (26 bands, 67 irreducible k-points) to 11 s (28 bands, 1,273 irreducible k-points) on 4 vCPUs (Intel Xeon), summing to 24 s.", "BoltzTraP2, band interpolation and Boltzmann transport (20 atoms, 28 bands, 3,523 irreducible k-points): 38 s on 32 vCPUs (Intel Xeon).", "Together these used 27 vCPU-hours."]}}